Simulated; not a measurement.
{"material": "amorphous Ca₀.₅Ti₀.₅O₁.₀₉N₀.₂₇ on 4H-SiC", "family": "amorphous insulators on GaN and silicon carbide", "design": {"channel": "4H-SiC", "host": "Ti", "guest": "Ca", "share": 0.5, "nitrogen": 0.2}, "what": "one periodic stack of amorphous Ca₀.₅Ti₀.₅O₁.₀₉N₀.₂₇ and 4H-SiC(0001), with two interfaces", "formula": "Ca22Ti22C120H24N14O57Si120", "method": "Quenched from the melt with the learned potential PET-MAD, and partly relaxed in r²SCAN with the channel's inner planes held. The barriers use this stack's line-up, HSE06 edges for the channel, and dielectric-dependent PBE0 edges for the vibrating glass. The channel is two mirrored halves, whose backs are capped with hydrogen and face each other across a gap.", "check_against_measurements": {"summary": "Barriers for holes were compared with 18 photoemission values from three groups, mostly of simple oxides on GaN. A change of insulator within one group's values was 0.63 eV off, against 1.03 eV for predicting no change, but among the metal oxides alone it was hardly better than predicting no change. Barriers for electrons failed the same check (1.6 eV off, no better than no change), and oxynitrides, the interface's own dipole and the other properties are unchecked.", "properties": {"barrier for holes": {"bar": "missed, with an error in a change of 0.63 eV, where 0.5 was allowed and predicting no change gives 1.03", "least_change_taken_as_resolved": "0.65 eV"}}, "failed": {"barrier for electrons": "an error in a change of 1.63 eV, against a bar of 0.50 and 1.60 for predicting no change"}}, "known_limit": "Against 12 measured cases on GaN and SiC, ten of this method's conduction edges were within about 0.8 eV, as often high as low. MgO's was about 3 eV too low, and that of an oxide of Al and Ti 1.5 eV too high. So a change in the barrier for electrons between insulators was no better than predicting none.", "caveats": ["By our own rule, a cell is partly crystallised if its cations' strongest Bragg peak is over half a perfect crystal's. Glassy ones have 0.15 to 0.4 of it, and some lie between.", "The hybrid's gaps of these glasses can miss those of real films by about 2 eV either way. Silica's is 9.9 eV against a measured 8.9 (Afanas'ev and Stesmans, 2000), and MgO's barriers on GaN are 2.3 eV for holes and 0.1 for electrons, against a measured 1.2 and 2.8 (Supardan and colleagues, 2019)."], "quench_ps": 13.8, "partly_crystallised": false, "strongest_bragg_peak_of_the_cations": 0.184, "barriers_ev": {"electrons": -0.556, "holes": 2.001}, "r2scan_gap_at_one_k_point_ev": 1.647, "largest_force_left_ev_angstrom": 0.09, "structure_from_learned_potential": {"lattice_angstrom": [[9.228, 5.328, 0.0], [-9.228, 5.328, 0.0], [0.0, 0.0, 47.076]], "sites_fractional": [["Si", 0.9956, 0.5084, 0.5831], ["Si", 0.1688, 0.8378, 0.5818], ["Si", 0.9972, 0.0032, 0.5837], ["Si", 0.1655, 0.3371, 0.5836], ["Si", 0.3336, 0.6695, 0.5817], ["Si", 0.331, 0.1672, 0.5819], ["Si", 0.498, 0.5007, 0.5848], ["Si", 0.6646, 0.8353, 0.5807], ["Si", 0.4988, 0.003, 0.5802], ["Si", 0.6662, 0.3334, 0.5821], ["Si", 0.8288, 0.6667, 0.5832], ["Si", 0.8321, 0.1692, 0.5826], ["C", 0.1668, 0.6699, 0.569], ["C", 0.3327, 0.0032, 0.5677], ["C", 0.1648, 0.169, 0.5695], ["C", 0.3334, 0.5015, 0.5698], ["C", 0.499, 0.8355, 0.5678], ["C", 0.4987, 0.3353, 0.57], ["C", 0.6625, 0.6667, 0.5695], ["C", 0.8321, 0.0026, 0.5687], ["C", 0.667, 0.1685, 0.5682], ["C", 0.8287, 0.5016, 0.5684], ["C", 0.9985, 0.8353, 0.5699], ["C", 0.9985, 0.3378, 0.57], ["Si", 0.1665, 0.667, 0.5289], ["Si", 0.333, 0.0005, 0.5282], ["Si", 0.166, 0.1669, 0.5292], ["Si", 0.3335, 0.5, 0.5293], ["Si", 0.4998, 0.8335, 0.5282], ["Si", 0.4998, 0.3342, 0.5292], ["Si", 0.6655, 0.666, 0.5291], ["Si", 0.8334, 0.0006, 0.5287], ["Si", 0.6673, 0.1673, 0.5284], ["Si", 0.8325, 0.5002, 0.5288], ["Si", 0.9996, 0.8336, 0.5293], ["Si", 0.9997, 0.3341, 0.5294], ["C", 0.1667, 0.5, 0.5154], ["C", 0.3333, 0.8333, 0.5154], ["C", 0.1667, 1.0, 0.5154], ["C", 0.3333, 0.3333, 0.5154], ["C", 0.5, 0.6667, 0.5154], ["C", 0.5, 0.1667, 0.5154], ["C", 0.6667, 0.5, 0.5154], ["C", 0.8333, 0.8333, 0.5154], ["C", 0.6667, 1.0, 0.5154], ["C", 0.8333, 0.3333, 0.5154], ["C", 0.0, 0.6667, 0.5154], ["C", 0.0, 0.1667, 0.5154], ["Si", 0.1667, 0.5, 0.4752], ["Si", 0.3333, 0.8333, 0.4752], ["Si", 0.1667, 1.0, 0.4752], ["Si", 0.3333, 0.3333, 0.4752], ["Si", 0.5, 0.6667, 0.4752], ["Si", 0.5, 0.1667, 0.4752], ["Si", 0.6667, 0.5, 0.4752], ["Si", 0.8333, 0.8333, 0.4752], ["Si", 0.6667, 1.0, 0.4752], ["Si", 0.8333, 0.3333, 0.4752], ["Si", 0.0, 0.6667, 0.4752], ["Si", 0.0, 0.1667, 0.4752], ["C", 0.1667, 0.6667, 0.4618], ["C", 0.3333, 0.0, 0.4618], ["C", 0.1667, 0.1667, 0.4618], ["C", 0.3333, 0.5, 0.4618], ["C", 0.5, 0.8333, 0.4618], ["C", 0.5, 0.3333, 0.4618], ["C", 0.6667, 0.6667, 0.4618], ["C", 0.8333, 0.0, 0.4618], ["C", 0.6667, 0.1667, 0.4618], ["C", 0.8333, 0.5, 0.4618], ["C", 0.0, 0.8333, 0.4618], ["C", 0.0, 0.3333, 0.4618], ["Si", 0.1667, 0.6667, 0.4217], ["Si", 0.3333, 0.0, 0.4217], ["Si", 0.1667, 0.1667, 0.4217], ["Si", 0.3333, 0.5, 0.4217], ["Si", 0.5, 0.8333, 0.4217], ["Si", 0.5, 0.3333, 0.4217], ["Si", 0.6667, 0.6667, 0.4217], ["Si", 0.8333, 0.0, 0.4217], ["Si", 0.6667, 0.1667, 0.4217], ["Si", 0.8333, 0.5, 0.4217], ["Si", 0.0, 0.8333, 0.4217], ["Si", 0.0, 0.3333, 0.4217], ["C", 1.0, 0.5, 0.4084], ["C", 0.1667, 0.8333, 0.4084], ["C", 0.0, 0.0, 0.4084], ["C", 0.1667, 0.3333, 0.4084], ["C", 0.3333, 0.6667, 0.4084], ["C", 0.3333, 0.1667, 0.4084], ["C", 0.5, 0.5, 0.4084], ["C", 0.6667, 0.8333, 0.4084], ["C", 0.5, 1.0, 0.4084], ["C", 0.6667, 0.3333, 0.4084], ["C", 0.8333, 0.6667, 0.4084], ["C", 0.8333, 0.1667, 0.4084], ["Si", 1.0, 0.5, 0.3682], ["Si", 0.1667, 0.8333, 0.3682], ["Si", 0.0, 0.0, 0.3682], ["Si", 0.1667, 0.3333, 0.3682], ["Si", 0.3333, 0.6667, 0.3682], ["Si", 0.3333, 0.1667, 0.3682], ["Si", 0.5, 0.5, 0.3682], ["Si", 0.6667, 0.8333, 0.3682], ["Si", 0.5, 1.0, 0.3682], ["Si", 0.6667, 0.3333, 0.3682], ["Si", 0.8333, 0.6667, 0.3682], ["Si", 0.8333, 0.1667, 0.3682], ["C", 0.1667, 0.6667, 0.3548], ["C", 0.3333, 0.0, 0.3548], ["C", 0.1667, 0.1667, 0.3548], ["C", 0.3333, 0.5, 0.3548], ["C", 0.5, 0.8333, 0.3548], ["C", 0.5, 0.3333, 0.3548], ["C", 0.6667, 0.6667, 0.3548], ["C", 0.8333, 0.0, 0.3548], ["C", 0.6667, 0.1667, 0.3548], ["C", 0.8333, 0.5, 0.3548], ["C", 0.0, 0.8333, 0.3548], ["C", 0.0, 0.3333, 0.3548], ["H", 0.1667, 0.6667, 0.3321], ["H", 0.3333, 0.0, 0.3321], ["H", 0.1667, 0.1667, 0.3321], ["H", 0.3333, 0.5, 0.3321], ["H", 0.5, 0.8333, 0.3321], ["H", 0.5, 0.3333, 0.3321], ["H", 0.6667, 0.6667, 0.3321], ["H", 0.8333, 0.0, 0.3321], ["H", 0.6667, 0.1667, 0.3321], ["H", 0.8333, 0.5, 0.3321], ["H", 0.0, 0.8333, 0.3321], ["H", 0.0, 0.3333, 0.3321], ["Si", 0.995, 0.493, 1.0], ["Si", 0.1633, 0.8305, 0.9998], ["Si", 0.9947, 0.9921, 0.9983], ["Si", 0.1674, 0.3373, 0.9987], ["Si", 0.3337, 0.6688, 0.0006], ["Si", 0.3304, 0.167, 0.9991], ["Si", 0.5017, 0.5027, 0.0009], ["Si", 0.663, 0.8338, 0.9992], ["Si", 0.4934, 0.9987, 0.9985], ["Si", 0.6652, 0.3318, 0.0021], ["Si", 0.8323, 0.6634, 0.9997], ["Si", 0.8344, 0.1653, 0.9997], ["C", 0.1635, 0.6626, 0.0129], ["C", 0.3298, 0.0005, 0.0131], ["C", 0.1627, 0.1664, 0.0114], ["C", 0.3332, 0.5006, 0.013], ["C", 0.4977, 0.8348, 0.0132], ["C", 0.4985, 0.3332, 0.0136], ["C", 0.6669, 0.6683, 0.0132], ["C", 0.8316, 0.9984, 0.0128], ["C", 0.6654, 0.1641, 0.0127], ["C", 0.8317, 0.4974, 0.014], ["C", 0.9976, 0.8304, 0.0135], ["C", 0.0004, 0.3311, 0.0135], ["Si", 0.1661, 0.666, 0.0532], ["Si", 0.3327, 0.0002, 0.0531], ["Si", 0.1656, 0.1664, 0.0526], ["Si", 0.3331, 0.4999, 0.0535], ["Si", 0.4996, 0.8339, 0.0533], ["Si", 0.4997, 0.3331, 0.0537], ["Si", 0.667, 0.6674, 0.0533], ["Si", 0.8332, 0.9996, 0.053], ["Si", 0.6664, 0.1657, 0.0533], ["Si", 0.8333, 0.4999, 0.0538], ["Si", 0.9996, 0.8331, 0.0533], ["Si", 0.0004, 0.3328, 0.0535], ["C", 0.1667, 0.5, 0.0667], ["C", 0.3333, 0.8333, 0.0667], ["C", 0.1667, 1.0, 0.0667], ["C", 0.3333, 0.3333, 0.0667], ["C", 0.5, 0.6667, 0.0667], ["C", 0.5, 0.1667, 0.0667], ["C", 0.6667, 0.5, 0.0667], ["C", 0.8333, 0.8333, 0.0667], ["C", 0.6667, 1.0, 0.0667], ["C", 0.8333, 0.3333, 0.0667], ["C", 0.0, 0.6667, 0.0667], ["C", 0.0, 0.1667, 0.0667], ["Si", 0.1667, 0.5, 0.107], ["Si", 0.3333, 0.8333, 0.107], ["Si", 0.1667, 1.0, 0.107], ["Si", 0.3333, 0.3333, 0.107], ["Si", 0.5, 0.6667, 0.107], ["Si", 0.5, 0.1667, 0.107], ["Si", 0.6667, 0.5, 0.107], ["Si", 0.8333, 0.8333, 0.107], ["Si", 0.6667, 1.0, 0.107], ["Si", 0.8333, 0.3333, 0.107], ["Si", 0.0, 0.6667, 0.107], ["Si", 0.0, 0.1667, 0.107], ["C", 0.1667, 0.6667, 0.1204], ["C", 0.3333, 0.0, 0.1204], ["C", 0.1667, 0.1667, 0.1204], ["C", 0.3333, 0.5, 0.1204], ["C", 0.5, 0.8333, 0.1204], ["C", 0.5, 0.3333, 0.1204], ["C", 0.6667, 0.6667, 0.1204], ["C", 0.8333, 0.0, 0.1204], ["C", 0.6667, 0.1667, 0.1204], ["C", 0.8333, 0.5, 0.1204], ["C", 0.0, 0.8333, 0.1204], ["C", 0.0, 0.3333, 0.1204], ["Si", 0.1667, 0.6667, 0.1605], ["Si", 0.3333, 0.0, 0.1605], ["Si", 0.1667, 0.1667, 0.1605], ["Si", 0.3333, 0.5, 0.1605], ["Si", 0.5, 0.8333, 0.1605], ["Si", 0.5, 0.3333, 0.1605], ["Si", 0.6667, 0.6667, 0.1605], ["Si", 0.8333, 0.0, 0.1605], ["Si", 0.6667, 0.1667, 0.1605], ["Si", 0.8333, 0.5, 0.1605], ["Si", 0.0, 0.8333, 0.1605], ["Si", 0.0, 0.3333, 0.1605], ["C", 1.0, 0.5, 0.1737], ["C", 0.1667, 0.8333, 0.1737], ["C", 0.0, 0.0, 0.1737], ["C", 0.1667, 0.3333, 0.1737], ["C", 0.3333, 0.6667, 0.1737], ["C", 0.3333, 0.1667, 0.1737], ["C", 0.5, 0.5, 0.1737], ["C", 0.6667, 0.8333, 0.1737], ["C", 0.5, 1.0, 0.1737], ["C", 0.6667, 0.3333, 0.1737], ["C", 0.8333, 0.6667, 0.1737], ["C", 0.8333, 0.1667, 0.1737], ["Si", 1.0, 0.5, 0.2139], ["Si", 0.1667, 0.8333, 0.2139], ["Si", 0.0, 0.0, 0.2139], ["Si", 0.1667, 0.3333, 0.2139], ["Si", 0.3333, 0.6667, 0.2139], ["Si", 0.3333, 0.1667, 0.2139], ["Si", 0.5, 0.5, 0.2139], ["Si", 0.6667, 0.8333, 0.2139], ["Si", 0.5, 1.0, 0.2139], ["Si", 0.6667, 0.3333, 0.2139], ["Si", 0.8333, 0.6667, 0.2139], ["Si", 0.8333, 0.1667, 0.2139], ["C", 0.1667, 0.6667, 0.2273], ["C", 0.3333, 0.0, 0.2273], ["C", 0.1667, 0.1667, 0.2273], ["C", 0.3333, 0.5, 0.2273], ["C", 0.5, 0.8333, 0.2273], ["C", 0.5, 0.3333, 0.2273], ["C", 0.6667, 0.6667, 0.2273], ["C", 0.8333, 0.0, 0.2273], ["C", 0.6667, 0.1667, 0.2273], ["C", 0.8333, 0.5, 0.2273], ["C", 0.0, 0.8333, 0.2273], ["C", 0.0, 0.3333, 0.2273], ["H", 0.1667, 0.6667, 0.2501], ["H", 0.3333, 0.0, 0.2501], ["H", 0.1667, 0.1667, 0.2501], ["H", 0.3333, 0.5, 0.2501], ["H", 0.5, 0.8333, 0.2501], ["H", 0.5, 0.3333, 0.2501], ["H", 0.6667, 0.6667, 0.2501], ["H", 0.8333, 0.0, 0.2501], ["H", 0.6667, 0.1667, 0.2501], ["H", 0.8333, 0.5, 0.2501], ["H", 0.0, 0.8333, 0.2501], ["H", 0.0, 0.3333, 0.2501], ["O", 0.8576, 0.4312, 0.9136], ["Ca", 0.5713, 0.9212, 0.9315], ["Ti", 0.11, 0.5344, 0.8215], ["N", 0.4942, 0.0043, 0.6168], ["Ti", 0.2646, 0.5293, 0.9384], ["O", 0.6602, 0.3302, 0.9657], ["O", 0.3404, 0.667, 0.965], ["Ca", 0.2894, 0.0375, 0.7807], ["O", 0.6581, 0.8427, 0.6165], ["O", 0.7397, 0.1199, 0.8584], ["O", 0.184, 0.3229, 0.7393], ["O", 0.6638, 0.0107, 0.6591], ["Ca", 0.3454, 0.0337, 0.7038], ["O", 0.1602, 0.8216, 0.9657], ["Ti", 0.5147, 0.4897, 0.891], ["N", 0.1718, 0.5504, 0.681], ["O", 0.6165, 0.909, 0.718], ["Ca", 0.7824, 0.7798, 0.937], ["Ti", 0.0106, 0.0009, 0.808], ["O", 0.9873, 0.5288, 0.6166], ["O", 0.4338, 0.43, 0.8578], ["O", 0.9827, 0.9768, 0.964], ["Ca", 0.1961, 0.5184, 0.7608], ["Ti", 0.4408, 0.8384, 0.7475], ["O", 0.7723, 0.221, 0.7682], ["N", 0.1776, 0.6707, 0.8501], ["Ti", 0.332, 0.012, 0.6401], ["Ca", 0.0113, 0.4381, 0.8814], ["O", 0.6669, 0.3186, 0.6169], ["O", 0.9168, 0.0505, 0.7276], ["O", 0.4917, 0.1487, 0.6638], ["Ca", 0.5784, 0.1628, 0.8816], ["Ti", 0.0557, 0.6237, 0.7078], ["O", 0.7897, 0.3045, 0.6679], ["O", 0.248, 0.7909, 0.7126], ["N", 0.6105, 0.5611, 0.6815], ["Ti", 0.6564, 0.1755, 0.6435], ["O", 0.6983, 0.6388, 0.8924], ["O", 0.5064, 0.3232, 0.9091], ["O", 0.4921, 0.7109, 0.6681], ["O", 0.1869, 0.8586, 0.6165], ["Ca", 0.002, 0.6486, 0.9372], ["N", 0.0981, 0.8171, 0.8985], ["O", 0.024, 0.2384, 0.6796], ["O", 0.3768, 0.6421, 0.7271], ["N", 0.5693, 0.8572, 0.7746], ["O", 0.6559, 0.8345, 0.9649], ["Ca", 0.9126, 0.815, 0.8728], ["Ca", 0.8102, 0.1437, 0.8114], ["N", 0.8967, 0.0116, 0.7805], ["Ca", 0.0132, 0.3843, 0.643], ["O", 0.8246, 0.1645, 0.6181], ["Ca", 0.9686, 0.8566, 0.7134], ["Ti", 0.3367, 0.7097, 0.6906], ["Ti", 0.4635, 0.5235, 0.6585], ["N", 0.8312, 0.8848, 0.6734], ["O", 0.9749, 0.4685, 0.9656], ["Ti", 0.8826, 0.0917, 0.8742], ["Ti", 0.2276, 0.7695, 0.8865], ["O", 0.1825, 0.6036, 0.9133], ["Ca", 0.1745, 0.189, 0.6489], ["Ca", 0.5095, 0.4866, 0.7285], ["N", 0.3424, 0.187, 0.9625], ["Ti", 0.5866, 0.1728, 0.7685], ["N", 0.72, 0.7378, 0.732], ["Ca", 0.7608, 0.4986, 0.6514], ["Ca", 0.2255, 0.3269, 0.8338], ["O", 0.0113, 0.4353, 0.7243], ["Ca", 0.8347, 0.4453, 0.7522], ["Ti", 0.6667, 0.7663, 0.694], ["O", 0.8339, 0.9572, 0.9026], ["O", 0.2682, 0.533, 0.8071], ["Ti", 0.7351, 0.8979, 0.7506], ["O", 0.5068, 0.1004, 0.803], ["O", 0.0127, 0.3525, 0.8357], ["O", 0.3155, 0.3864, 0.6828], ["O", 0.996, 0.5349, 0.7902], ["N", 0.9789, 0.0049, 0.62], ["O", 0.4971, 0.4953, 0.6203], ["Ca", 0.4112, 0.8036, 0.8131], ["O", 0.3266, 0.1553, 0.6171], ["O", 0.4084, 0.9312, 0.896], ["Ti", 0.067, 0.1288, 0.7525], ["O", 0.4805, 0.9957, 0.9643], ["O", 0.584, 0.3339, 0.7545], ["O", 0.8444, 0.1776, 0.9645], ["O", 0.4612, 0.0322, 0.7435], ["O", 0.8318, 0.6517, 0.9656], ["Ti", 0.1487, 0.3825, 0.7012], ["Ti", 0.7943, 0.3047, 0.942], ["N", 0.2698, 0.7796, 0.7738], ["O", 0.1974, 0.0001, 0.6673], ["O", 0.0296, 0.2489, 0.8928], ["O", 0.6888, 0.154, 0.9195], ["O", 0.1742, 0.3602, 0.9626], ["N", 0.9934, 0.6822, 0.7409], ["O", 0.5058, 0.4992, 0.9657], ["O", 0.1677, 0.3416, 0.618], ["O", 0.1789, 0.167, 0.7958], ["O", 0.3629, 0.8601, 0.6631], ["Ca", 0.9964, 0.8157, 0.6444], ["O", 0.0681, 0.8638, 0.8006], ["Ti", 0.4878, 0.8485, 0.6366], ["Ti", 0.4987, 0.3402, 0.9486], ["Ca", 0.7936, 0.1313, 0.6997], ["O", 0.9543, 0.6598, 0.6822], ["O", 0.1639, 0.039, 0.7403], ["Ti", 0.0766, 0.7257, 0.7766], ["Ti", 0.8169, 0.9769, 0.6396], ["Ca", 0.0078, 0.1504, 0.9368], ["N", 0.9528, 0.0252, 0.8441], ["Ca", 0.2929, 0.9858, 0.9355], ["O", 0.8179, 0.6624, 0.6172], ["O", 0.3548, 0.6876, 0.6164], ["O", 0.4006, 0.535, 0.915]]}, "structure_after_r2scan": {"lattice_angstrom": [[9.228, 5.328, 0.0], [-9.228, 5.328, 0.0], [0.0, 0.0, 47.076]], "sites_fractional": [["Si", 0.997, 0.5078, 0.5831], ["Si", 0.1704, 0.8369, 0.5816], ["Si", 0.9992, 0.0024, 0.5831], ["Si", 0.1678, 0.3367, 0.5833], ["Si", 0.3354, 0.6686, 0.5816], ["Si", 0.333, 0.1664, 0.5818], ["Si", 0.4999, 0.4999, 0.5844], ["Si", 0.6664, 0.8342, 0.5803], ["Si", 0.5004, 0.0025, 0.58], ["Si", 0.6679, 0.3324, 0.582], ["Si", 0.8304, 0.6661, 0.583], ["Si", 0.8341, 0.1684, 0.5823], ["C", 0.1683, 0.6689, 0.5691], ["C", 0.3341, 0.0025, 0.5676], ["C", 0.1668, 0.1687, 0.5695], ["C", 0.3351, 0.5012, 0.5697], ["C", 0.5006, 0.8349, 0.5678], ["C", 0.5004, 0.3345, 0.57], ["C", 0.6643, 0.6662, 0.5694], ["C", 0.8335, 0.0018, 0.5686], ["C", 0.6687, 0.1679, 0.5682], ["C", 0.8302, 0.501, 0.5685], ["C", 0.0002, 0.8344, 0.5698], ["C", 0.0003, 0.3375, 0.5701], ["Si", 0.1668, 0.6667, 0.5289], ["Si", 0.3332, 0.0004, 0.5281], ["Si", 0.1664, 0.1668, 0.5291], ["Si", 0.3339, 0.5, 0.5292], ["Si", 0.5, 0.8334, 0.5281], ["Si", 0.5001, 0.3339, 0.5292], ["Si", 0.6657, 0.6658, 0.529], ["Si", 0.8336, 0.0005, 0.5286], ["Si", 0.6674, 0.167, 0.5284], ["Si", 0.8326, 0.5, 0.5288], ["Si", 0.9999, 0.8334, 0.5292], ["Si", 0.9999, 0.3341, 0.5294], ["C", 0.1667, 0.5, 0.5154], ["C", 0.3333, 0.8333, 0.5154], ["C", 0.1667, 1.0, 0.5154], ["C", 0.3333, 0.3333, 0.5154], ["C", 0.5, 0.6667, 0.5154], ["C", 0.5, 0.1667, 0.5154], ["C", 0.6667, 0.5, 0.5154], ["C", 0.8333, 0.8333, 0.5154], ["C", 0.6667, 1.0, 0.5154], ["C", 0.8333, 0.3333, 0.5154], ["C", 0.0, 0.6667, 0.5154], ["C", 0.0, 0.1667, 0.5154], ["Si", 0.1667, 0.5, 0.4752], ["Si", 0.3333, 0.8333, 0.4752], ["Si", 0.1667, 1.0, 0.4752], ["Si", 0.3333, 0.3333, 0.4752], ["Si", 0.5, 0.6667, 0.4752], ["Si", 0.5, 0.1667, 0.4752], ["Si", 0.6667, 0.5, 0.4752], ["Si", 0.8333, 0.8333, 0.4752], ["Si", 0.6667, 1.0, 0.4752], ["Si", 0.8333, 0.3333, 0.4752], ["Si", 0.0, 0.6667, 0.4752], ["Si", 0.0, 0.1667, 0.4752], ["C", 0.1667, 0.6667, 0.4618], ["C", 0.3333, 0.0, 0.4618], ["C", 0.1667, 0.1667, 0.4618], ["C", 0.3333, 0.5, 0.4618], ["C", 0.5, 0.8333, 0.4618], ["C", 0.5, 0.3333, 0.4618], ["C", 0.6667, 0.6667, 0.4618], ["C", 0.8333, 0.0, 0.4618], ["C", 0.6667, 0.1667, 0.4618], ["C", 0.8333, 0.5, 0.4618], ["C", 0.0, 0.8333, 0.4618], ["C", 0.0, 0.3333, 0.4618], ["Si", 0.1667, 0.6667, 0.4217], ["Si", 0.3333, 0.0, 0.4217], ["Si", 0.1667, 0.1667, 0.4217], ["Si", 0.3333, 0.5, 0.4217], ["Si", 0.5, 0.8333, 0.4217], ["Si", 0.5, 0.3333, 0.4217], ["Si", 0.6667, 0.6667, 0.4217], ["Si", 0.8333, 0.0, 0.4217], ["Si", 0.6667, 0.1667, 0.4217], ["Si", 0.8333, 0.5, 0.4217], ["Si", 0.0, 0.8333, 0.4217], ["Si", 0.0, 0.3333, 0.4217], ["C", 1.0, 0.5, 0.4084], ["C", 0.1667, 0.8333, 0.4084], ["C", 0.0, 0.0, 0.4084], ["C", 0.1667, 0.3333, 0.4084], ["C", 0.3333, 0.6667, 0.4084], ["C", 0.3333, 0.1667, 0.4084], ["C", 0.5, 0.5, 0.4084], ["C", 0.6667, 0.8333, 0.4084], ["C", 0.5, 1.0, 0.4084], ["C", 0.6667, 0.3333, 0.4084], ["C", 0.8333, 0.6667, 0.4084], ["C", 0.8333, 0.1667, 0.4084], ["Si", 1.0, 0.5, 0.3682], ["Si", 0.1667, 0.8333, 0.3682], ["Si", 0.0, 0.0, 0.3682], ["Si", 0.1667, 0.3333, 0.3682], ["Si", 0.3333, 0.6667, 0.3682], ["Si", 0.3333, 0.1667, 0.3682], ["Si", 0.5, 0.5, 0.3682], ["Si", 0.6667, 0.8333, 0.3682], ["Si", 0.5, 1.0, 0.3682], ["Si", 0.6667, 0.3333, 0.3682], ["Si", 0.8333, 0.6667, 0.3682], ["Si", 0.8333, 0.1667, 0.3682], ["C", 0.1667, 0.6667, 0.3548], ["C", 0.3333, 0.0, 0.3548], ["C", 0.1667, 0.1667, 0.3548], ["C", 0.3333, 0.5, 0.3548], ["C", 0.5, 0.8333, 0.3548], ["C", 0.5, 0.3333, 0.3548], ["C", 0.6667, 0.6667, 0.3548], ["C", 0.8333, 0.0, 0.3548], ["C", 0.6667, 0.1667, 0.3548], ["C", 0.8333, 0.5, 0.3548], ["C", 0.0, 0.8333, 0.3548], ["C", 0.0, 0.3333, 0.3548], ["H", 0.1667, 0.6667, 0.3321], ["H", 0.3333, 0.0, 0.3321], ["H", 0.1667, 0.1667, 0.3321], ["H", 0.3333, 0.5, 0.3321], ["H", 0.5, 0.8333, 0.3321], ["H", 0.5, 0.3333, 0.3321], ["H", 0.6667, 0.6667, 0.3321], ["H", 0.8333, 0.0, 0.3321], ["H", 0.6667, 0.1667, 0.3321], ["H", 0.8333, 0.5, 0.3321], ["H", 0.0, 0.8333, 0.3321], ["H", 0.0, 0.3333, 0.3321], ["Si", 0.9955, 0.4916, 0.0003], ["Si", 0.164, 0.829, 0.9997], ["Si", 0.9958, 0.9909, 0.9988], ["Si", 0.1684, 0.3369, 0.9993], ["Si", 0.3354, 0.6678, 0.0005], ["Si", 0.3305, 0.1655, 0.9991], ["Si", 0.5029, 0.5019, 0.0009], ["Si", 0.6651, 0.8327, 0.9995], ["Si", 0.4946, 0.9981, 0.999], ["Si", 0.6669, 0.3308, 0.0021], ["Si", 0.8337, 0.6622, 0.9998], ["Si", 0.8364, 0.1645, 0.0003], ["C", 0.165, 0.6617, 0.0126], ["C", 0.3301, 0.9991, 0.0131], ["C", 0.1635, 0.1657, 0.0115], ["C", 0.3347, 0.5003, 0.0131], ["C", 0.4991, 0.8338, 0.0132], ["C", 0.4996, 0.3321, 0.0134], ["C", 0.6681, 0.6671, 0.0132], ["C", 0.8328, 0.9973, 0.0131], ["C", 0.6666, 0.1635, 0.0128], ["C", 0.8324, 0.4965, 0.014], ["C", 0.9989, 0.8293, 0.0136], ["C", 0.0017, 0.3307, 0.0138], ["Si", 0.1662, 0.6657, 0.0532], ["Si", 0.3325, 0.9999, 0.0531], ["Si", 0.1656, 0.1662, 0.0527], ["Si", 0.3333, 0.5, 0.0535], ["Si", 0.4997, 0.8335, 0.0533], ["Si", 0.4999, 0.3329, 0.0537], ["Si", 0.6672, 0.6671, 0.0533], ["Si", 0.8333, 0.9994, 0.0532], ["Si", 0.6665, 0.1656, 0.0533], ["Si", 0.8334, 0.4997, 0.0538], ["Si", 0.9997, 0.8328, 0.0533], ["Si", 0.0006, 0.3327, 0.0536], ["C", 0.1667, 0.5, 0.0667], ["C", 0.3333, 0.8333, 0.0667], ["C", 0.1667, 1.0, 0.0667], ["C", 0.3333, 0.3333, 0.0667], ["C", 0.5, 0.6667, 0.0667], ["C", 0.5, 0.1667, 0.0667], ["C", 0.6667, 0.5, 0.0667], ["C", 0.8333, 0.8333, 0.0667], ["C", 0.6667, 1.0, 0.0667], ["C", 0.8333, 0.3333, 0.0667], ["C", 0.0, 0.6667, 0.0667], ["C", 0.0, 0.1667, 0.0667], ["Si", 0.1667, 0.5, 0.107], ["Si", 0.3333, 0.8333, 0.107], ["Si", 0.1667, 1.0, 0.107], ["Si", 0.3333, 0.3333, 0.107], ["Si", 0.5, 0.6667, 0.107], ["Si", 0.5, 0.1667, 0.107], ["Si", 0.6667, 0.5, 0.107], ["Si", 0.8333, 0.8333, 0.107], ["Si", 0.6667, 1.0, 0.107], ["Si", 0.8333, 0.3333, 0.107], ["Si", 0.0, 0.6667, 0.107], ["Si", 0.0, 0.1667, 0.107], ["C", 0.1667, 0.6667, 0.1204], ["C", 0.3333, 0.0, 0.1204], ["C", 0.1667, 0.1667, 0.1204], ["C", 0.3333, 0.5, 0.1204], ["C", 0.5, 0.8333, 0.1204], ["C", 0.5, 0.3333, 0.1204], ["C", 0.6667, 0.6667, 0.1204], ["C", 0.8333, 0.0, 0.1204], ["C", 0.6667, 0.1667, 0.1204], ["C", 0.8333, 0.5, 0.1204], ["C", 0.0, 0.8333, 0.1204], ["C", 0.0, 0.3333, 0.1204], ["Si", 0.1667, 0.6667, 0.1605], ["Si", 0.3333, 0.0, 0.1605], ["Si", 0.1667, 0.1667, 0.1605], ["Si", 0.3333, 0.5, 0.1605], ["Si", 0.5, 0.8333, 0.1605], ["Si", 0.5, 0.3333, 0.1605], ["Si", 0.6667, 0.6667, 0.1605], ["Si", 0.8333, 0.0, 0.1605], ["Si", 0.6667, 0.1667, 0.1605], ["Si", 0.8333, 0.5, 0.1605], ["Si", 0.0, 0.8333, 0.1605], ["Si", 0.0, 0.3333, 0.1605], ["C", 1.0, 0.5, 0.1737], ["C", 0.1667, 0.8333, 0.1737], ["C", 0.0, 0.0, 0.1737], ["C", 0.1667, 0.3333, 0.1737], ["C", 0.3333, 0.6667, 0.1737], ["C", 0.3333, 0.1667, 0.1737], ["C", 0.5, 0.5, 0.1737], ["C", 0.6667, 0.8333, 0.1737], ["C", 0.5, 1.0, 0.1737], ["C", 0.6667, 0.3333, 0.1737], ["C", 0.8333, 0.6667, 0.1737], ["C", 0.8333, 0.1667, 0.1737], ["Si", 1.0, 0.5, 0.2139], ["Si", 0.1667, 0.8333, 0.2139], ["Si", 0.0, 0.0, 0.2139], ["Si", 0.1667, 0.3333, 0.2139], ["Si", 0.3333, 0.6667, 0.2139], ["Si", 0.3333, 0.1667, 0.2139], ["Si", 0.5, 0.5, 0.2139], ["Si", 0.6667, 0.8333, 0.2139], ["Si", 0.5, 1.0, 0.2139], ["Si", 0.6667, 0.3333, 0.2139], ["Si", 0.8333, 0.6667, 0.2139], ["Si", 0.8333, 0.1667, 0.2139], ["C", 0.1667, 0.6667, 0.2273], ["C", 0.3333, 0.0, 0.2273], ["C", 0.1667, 0.1667, 0.2273], ["C", 0.3333, 0.5, 0.2273], ["C", 0.5, 0.8333, 0.2273], ["C", 0.5, 0.3333, 0.2273], ["C", 0.6667, 0.6667, 0.2273], ["C", 0.8333, 0.0, 0.2273], ["C", 0.6667, 0.1667, 0.2273], ["C", 0.8333, 0.5, 0.2273], ["C", 0.0, 0.8333, 0.2273], ["C", 0.0, 0.3333, 0.2273], ["H", 0.1667, 0.6667, 0.2501], ["H", 0.3333, 0.0, 0.2501], ["H", 0.1667, 0.1667, 0.2501], ["H", 0.3333, 0.5, 0.2501], ["H", 0.5, 0.8333, 0.2501], ["H", 0.5, 0.3333, 0.2501], ["H", 0.6667, 0.6667, 0.2501], ["H", 0.8333, 0.0, 0.2501], ["H", 0.6667, 0.1667, 0.2501], ["H", 0.8333, 0.5, 0.2501], ["H", 0.0, 0.8333, 0.2501], ["H", 0.0, 0.3333, 0.2501], ["O", 0.8601, 0.4223, 0.9134], ["Ca", 0.5666, 0.9136, 0.9336], ["Ti", 0.1336, 0.5343, 0.8219], ["N", 0.4987, 0.0034, 0.6168], ["Ti", 0.2736, 0.5257, 0.9386], ["O", 0.6611, 0.327, 0.9656], ["O", 0.3462, 0.6665, 0.9645], ["Ca", 0.3026, 0.0339, 0.7789], ["O", 0.6624, 0.8414, 0.6162], ["O", 0.7616, 0.1264, 0.8595], ["O", 0.1944, 0.322, 0.7392], ["O", 0.669, 0.009, 0.659], ["Ca", 0.3558, 0.0358, 0.7034], ["O", 0.1605, 0.8182, 0.9656], ["Ti", 0.5257, 0.485, 0.891], ["N", 0.1822, 0.55, 0.681], ["O", 0.6318, 0.9099, 0.7181], ["Ca", 0.7915, 0.7827, 0.9379], ["Ti", 0.0291, 0.0001, 0.808], ["O", 0.9871, 0.5258, 0.6168], ["O", 0.4538, 0.4263, 0.857], ["O", 0.9851, 0.9742, 0.9644], ["Ca", 0.2157, 0.5225, 0.7604], ["Ti", 0.46, 0.8422, 0.7471], ["O", 0.7873, 0.2178, 0.7712], ["N", 0.1959, 0.6726, 0.8498], ["Ti", 0.3354, 0.0085, 0.6398], ["Ca", 0.0178, 0.4334, 0.8817], ["O", 0.6701, 0.316, 0.6168], ["O", 0.9285, 0.0526, 0.7281], ["O", 0.4967, 0.1477, 0.6638], ["Ca", 0.5936, 0.1594, 0.8834], ["Ti", 0.0642, 0.619, 0.7075], ["O", 0.7962, 0.3021, 0.6679], ["O", 0.254, 0.7904, 0.712], ["N", 0.6214, 0.5618, 0.6812], ["Ti", 0.6595, 0.1732, 0.6435], ["O", 0.7078, 0.6355, 0.8931], ["O", 0.5136, 0.3191, 0.9095], ["O", 0.5014, 0.7105, 0.6682], ["O", 0.1899, 0.8566, 0.6164], ["Ca", 0.0035, 0.6419, 0.9376], ["N", 0.1052, 0.8092, 0.8986], ["O", 0.0333, 0.2381, 0.679], ["O", 0.3928, 0.6479, 0.7269], ["N", 0.5856, 0.8619, 0.7745], ["O", 0.6606, 0.8325, 0.9651], ["Ca", 0.9215, 0.8109, 0.8736], ["Ca", 0.8346, 0.1432, 0.8131], ["N", 0.9128, 0.0069, 0.7805], ["Ca", 0.0197, 0.3841, 0.6427], ["O", 0.828, 0.1609, 0.618], ["Ca", 0.9829, 0.856, 0.7127], ["Ti", 0.3448, 0.7114, 0.6906], ["Ti", 0.473, 0.5239, 0.6583], ["N", 0.8391, 0.8867, 0.6733], ["O", 0.9728, 0.4635, 0.9659], ["Ti", 0.9031, 0.0948, 0.8751], ["Ti", 0.2375, 0.7651, 0.8872], ["O", 0.1887, 0.5978, 0.9136], ["Ca", 0.1818, 0.1882, 0.6481], ["Ca", 0.5353, 0.4902, 0.7289], ["N", 0.3415, 0.184, 0.9623], ["Ti", 0.6007, 0.1664, 0.7702], ["N", 0.7357, 0.7403, 0.7319], ["Ca", 0.7711, 0.4968, 0.6501], ["Ca", 0.2513, 0.3293, 0.8323], ["O", 0.0204, 0.4313, 0.724], ["Ca", 0.8519, 0.4378, 0.7538], ["Ti", 0.677, 0.7674, 0.6936], ["O", 0.8577, 0.9561, 0.902], ["O", 0.2919, 0.5377, 0.8067], ["Ti", 0.7527, 0.9009, 0.7502], ["O", 0.5102, 0.0859, 0.8035], ["O", 0.0384, 0.3529, 0.8362], ["O", 0.3233, 0.3847, 0.6821], ["O", 0.0196, 0.5325, 0.7903], ["N", 0.9828, 0.0031, 0.6197], ["O", 0.5004, 0.4944, 0.6201], ["Ca", 0.4288, 0.8181, 0.8131], ["O", 0.3301, 0.1524, 0.6171], ["O", 0.4156, 0.9272, 0.897], ["Ti", 0.0831, 0.1293, 0.7525], ["O", 0.4809, 0.9959, 0.9648], ["O", 0.6018, 0.3304, 0.7568], ["O", 0.8495, 0.1745, 0.9652], ["O", 0.4795, 0.0355, 0.7429], ["O", 0.8342, 0.6488, 0.9656], ["Ti", 0.1585, 0.38, 0.7009], ["Ti", 0.799, 0.3007, 0.943], ["N", 0.2861, 0.7828, 0.773], ["O", 0.2016, 0.9966, 0.6676], ["O", 0.0441, 0.251, 0.8942], ["O", 0.6982, 0.1443, 0.9208], ["O", 0.1776, 0.3609, 0.9629], ["N", 0.0055, 0.6785, 0.7416], ["O", 0.5059, 0.4969, 0.9657], ["O", 0.1711, 0.3401, 0.6178], ["O", 0.1942, 0.1652, 0.7942], ["O", 0.3689, 0.8587, 0.663], ["Ca", 0.0011, 0.8139, 0.644], ["O", 0.0841, 0.8618, 0.8007], ["Ti", 0.4923, 0.8466, 0.6363], ["Ti", 0.4989, 0.3372, 0.949], ["Ca", 0.8057, 0.1302, 0.6984], ["O", 0.9622, 0.6562, 0.6823], ["O", 0.1779, 0.0399, 0.7391], ["Ti", 0.0916, 0.7226, 0.7768], ["Ti", 0.8218, 0.9759, 0.6386], ["Ca", 0.0165, 0.1505, 0.938], ["N", 0.9735, 0.0301, 0.844], ["Ca", 0.2944, 0.9824, 0.936], ["O", 0.8208, 0.6632, 0.6171], ["O", 0.3586, 0.686, 0.6164], ["O", 0.4044, 0.5242, 0.914]]}, "definitions": "The barrier for holes is the channel's valence edge less the insulator's, and that for electrons is the insulator's conduction edge less the channel's. By our own rule, the glass's valence edge passes over one filled level for every 20 anions, which in oxides usually puts it 0.2 to 0.7 eV under the highest, and with nitrogen can put it further. Its conduction edge passes over up to as many empty levels that are spread over fewer than ten atoms.", "run_times": ["r²SCAN and HSE06 on the channel's crystal (8 atoms): 8 s on 16 vCPUs (Intel Xeon).", "melt, quench and vibrations of the glass with PET-MAD, 6 runs (109 atoms): 1,620 to 3,304 s each on 4 vCPUs (AMD EPYC).", "r²SCAN relaxation of the glass in the DFT code, 6 runs (109 atoms): 229 to 858 s each on 16 vCPUs (Intel Xeon).", "levels of the glass in the DFT code, once with HSE06 and twice with dielectric-dependent PBE0, 6 runs (109 atoms): 409 to 822 s each on 16 vCPUs (Intel Xeon).", "melt and quench of the insulator on the channel with PET-MAD, 10 runs (283 atoms): 1,119 to 1,711 s each on 16 vCPUs (AMD EPYC).", "r²SCAN relaxation of the stack in the DFT code, 10 runs (379 atoms): 227 to 653 s each on 16 vCPUs (Intel Xeon)."]}